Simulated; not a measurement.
{"formula": "Ba2MnTe3", "space_group": "Pnma", "property": "lattice thermal conductivity", "of": {"temperature_K": 300}, "method": {"name": "the phonons' Boltzmann equation with three-phonon, four-phonon and isotope scattering but none by spins, and wave-like tunnelling between branches, on forces from r²SCAN+rVV10", "program": "The DFT code, phono3py 4.13 and FourPhonon 1.3, with our own scripts for the force constants", "known_error": "In our test of r²SCAN near 300 K on 44 crystals that are bonded in three dimensions, it lay typically 13% above single crystals' measured values and 50% above polycrystals', and one in ten was off by a factor of 2. None of those was a metal or a magnet, or held hydrogen."}, "notes": ["The conductivity is a mean over directions, for the perfect lattice as it is at 0 K, whether or not that survives to this temperature.", "The force constants were fitted to the forces in 30 randomly displaced supercells, with Born charges found by perturbation theory with PBEsol+U, on the crystal as relaxed in that, with a U of 3.9 eV on Mn.", "The strongest bonds set the cubic forces' share, which says little of a loosely held atom.", "The carriers' medians are weighted by the heat that each mode carries, and that of the free path needn't be the product of the other two. These medians follow whichever modes still carry the heat, so more scattering can raise them.", "Branches are counted from the lowest at each wavevector.", "The phonons' mesh has 273 wavevectors, and a listed mode's share of the heat is that of all its equivalent wavevectors together. The modes nearest Γ also stand for the longer waves that the mesh misses, so their shares, and those of the lowest frequencies, depend on the mesh.", "Tunnelling between branches is in the conductivity, and is left out of the shares of the heat and of the medians.", "The grains' walls are taken to scatter every phonon. The values by axis within one grain have the bulk crystal's tunnelling.", "An element's sites are numbered in the order in which the structure lists them.", "The heat capacity and the diffusivity too are the vibrations' alone.", "Wavevectors q are in the reciprocal axes of the conventional cell.", "The values leave out spin–orbit coupling.", "The remaining notes are on the crystal's structure and ground state.", "Without a U, the gap in r²SCAN+rVV10 of a compound with moments on an open d shell can be several times too narrow.", "With spin–orbit coupling a gap in r²SCAN+rVV10 is usually too narrow, so it needn't be nearer the real one than the gap without.", "r²SCAN+rVV10 can choose the wrong magnetic order, or give one to a crystal that really has none."], "caution": "The crystal's structure or ground state is in some doubt; see the notes after the results.", "structure": {"cell": {"a": 9.706, "b": 4.737, "c": 18.956}, "sites": [["Ba", "4c", 0.0805, 0.25, 0.2121], ["Ba", "4c", 0.2481, 0.25, 0.9583], ["Mn", "4c", 0.1309, 0.25, 0.6354], ["Te", "4c", -0.0001, 0.25, 0.3993], ["Te", "4c", 0.186, 0.25, 0.7757], ["Te", "4c", 0.3802, 0.25, 0.5714]], "relaxed_in": "r²SCAN+rVV10", "starting_structure": "a measured one from the Crystallography Open Database"}, "values": {"conductivity_W_per_m_K": 1.4, "conductivity_by_axis_W_per_m_K": {"a": 1.2, "b": 1.9, "c": 1.1}, "isotopically_pure_conductivity_W_per_m_K": 1.4, "conductivity_in_100_nm_grains_W_per_m_K": 1.1, "conductivity_by_axis_within_one_100_nm_grain_W_per_m_K": {"a": 0.94, "b": 1.5, "c": 0.84}, "frequency_below_which_heat_is_carried_in_100_nm_grains_cm-1": {"50%": 40, "90%": 85}, "percent_of_heat_by_the_lowest_three_branches_in_100_nm_grains": 38, "lattice_thermal_diffusivity_mm2_per_s": 1.2, "isochoric_heat_capacity_MJ_per_m3_K": 1.12, "heat_carriers": {"median_free_path_nm": 20, "median_speed_km_per_s": 1.5, "median_lifetime_ps": 14, "percent_of_heat_capacity_that_carries_half_the_heat": 1.7}, "frequency_below_which_heat_is_carried_cm-1": {"50%": 33, "90%": 78}, "percent_of_heat_by_frequency_cm-1": {"0 to 20": 24, "20 to 30": 20, "30 to 40": 16, "40 to 50": 12, "50 to 60": 8, "60 to 70": 6, "70 to 80": 5, "80 to 90": 3, "90 to 100": 3, "over 100": 4}, "percent_of_heat_by_branch": {"1": 18, "2": 14, "3": 14, "4": 4, "5": 11, "6": 3, "7 to 72": 35}, "modes_that_carry_the_most_heat": [{"branch": 3, "at": "q = (0, 1/13, 0)", "equivalent_wavevectors": 2, "frequency_cm-1": 18, "speed_km_per_s": 3.2, "lifetime_ps": 61, "percent_of_heat": 3.2}, {"branch": 5, "at": "q = (1/7, 1/13, 1/3)", "equivalent_wavevectors": 8, "frequency_cm-1": 30, "speed_km_per_s": 2.9, "lifetime_ps": 17, "percent_of_heat": 2.4}, {"branch": 5, "at": "q = (1/7, 0, 1/3)", "equivalent_wavevectors": 4, "frequency_cm-1": 24, "speed_km_per_s": 3.0, "lifetime_ps": 25, "percent_of_heat": 2.2}, {"branch": 5, "at": "q = (0, 1/13, 1/3)", "equivalent_wavevectors": 4, "frequency_cm-1": 26, "speed_km_per_s": 3.1, "lifetime_ps": 21, "percent_of_heat": 1.9}, {"branch": 3, "at": "q = (1/7, 0, 0)", "equivalent_wavevectors": 2, "frequency_cm-1": 14, "speed_km_per_s": 2.9, "lifetime_ps": 47, "percent_of_heat": 1.8}, {"branch": 3, "at": "q = (1/7, 1/13, 0)", "equivalent_wavevectors": 4, "frequency_cm-1": 25, "speed_km_per_s": 3.2, "lifetime_ps": 20, "percent_of_heat": 1.7}, {"branch": 1, "at": "q = (1/7, 1/13, 0)", "equivalent_wavevectors": 4, "frequency_cm-1": 11, "speed_km_per_s": 1.5, "lifetime_ps": 81, "percent_of_heat": 1.7}, {"branch": 3, "at": "q = (0, 0, 1/3)", "equivalent_wavevectors": 2, "frequency_cm-1": 19, "speed_km_per_s": 3.2, "lifetime_ps": 26, "percent_of_heat": 1.6}], "heat_capacity_weighted_anharmonic_linewidth_percent_of_frequency": 1.4, "cubic_forces_at_classical_thermal_displacements_percent_of_harmonic": 22, "four_phonon_percent_of_heat_carrying_phonons_scattering": 9, "tunnelling_percent_of_conductivity": 10}, "ground_state": {"method": "r²SCAN+rVV10", "program": "dft", "energy_above_hull_meV_per_atom": 0, "magnetic_order": "antiferromagnetic"}, "notes_on_the_results": {"notes": ["The forces are those of the antiferromagnetic state that was calculated, at 0 K. Its spins then have less symmetry than the crystal, so the fit averages the force constants over their domains, and misses the harmonic forces by 0.3%. Heat that the spins carry is left out, and so is their scattering of phonons. That scattering would lower the lattice's part, above all where the spins are disordered. In our test at 300 K, MnF₂, MnO and MnTe, and NiO and Fe₂O₃ with a U, came out at 0.7 to 1.4 times their measured conductivities, but Cr₂O₃ at 3.4 times.", "The conductivity would be 11% higher without four-phonon scattering, and 1% lower in the relaxation-time approximation.", "Our own correction for the longest sound waves, which phono3py's mesh samples poorly, gives 10% of the conductivity.", "Tunnelling isn't calculated again for the mean values without four-phonon scattering, with one isotope of each element and in grains, but is held at 0.14 W/(m K).", "By the fitted force constants, the lowest optical mode at Γ is 28 cm⁻¹, moving the atoms mostly along a, with 49% of its kinetic energy on Te (39% on Te2) and 46% on Ba (41% on Ba1); and the lowest mode of the waves that double the cell, at q = (0, 0, 1/2), is 16 cm⁻¹, moving the atoms mostly along b, with 54% of its kinetic energy on Te (18% on Te2 and 18% on Te3) and 39% on Ba (20% on Ba2 and 19% on Ba1). Under 40 cm⁻¹ the fit can be off by tens of cm⁻¹, and can hide a weak instability.", "A separate calculation of its harmonic spectrum, by frozen waves, found no imaginary mode at its own wavevectors.", "The remaining notes are on the crystal's structure and ground state.", "The ground state's band edges weren't searched for again with spin–orbit coupling, so its gap with that may be too wide."]}, "run_times": {"this_property": ["Drawing of randomly displaced supercells: 3 s on 4 vCPUs (Intel Xeon).", "r²SCAN+rVV10 single point, 15 runs (spin-polarised): from 2.1 min (240 atoms, 1 k-point) to 5.1 min (240 atoms, 2 k-points) on 32 vCPUs (AMD EPYC), summing to 50 min.", "r²SCAN+rVV10 single point, 17 runs (spin-polarised): from 1.9 min (192 atoms, 1 k-point) to 6.3 min (144 atoms, 2×2×2 k-mesh) on 16 vCPUs (AMD EPYC), summing to 55 min.", "r²SCAN+rVV10 single point, out of memory, 2 runs (240 atoms, 2×2×2 k-mesh, spin-polarised): 14 s each on 16 vCPUs (AMD EPYC).", "PBEsol+U single point (48 atoms, 8 k-points, spin-polarised): 22 s on 16 vCPUs (AMD EPYC).", "PBEsol+U relaxation, 2 runs (48 atoms, spin-polarised): 59 s (8 k-points, 6 steps) and 77 s (24 k-points, 2 steps) on 16 vCPUs (AMD EPYC).", "PBEsol+U single point with band energies, 2 runs (48 atoms, 24 k-points, spin-polarised): 71 s (bands at 5 k-points) and 3.5 min (bands at 39 k-points) on 16 vCPUs (AMD EPYC).", "PBEsol+U DFPT permittivity and Born charges with their ground state (48 atoms, 18 k-points, 4×4×4 k-mesh for the field's response in a reduced basis, spin-polarised): 32 min on 32 vCPUs (AMD EPYC).", "phono3py and FourPhonon, phonon Boltzmann transport with three-phonon scattering and randomly sampled four-phonon processes, after a fit of force constants to given forces (24 atoms, 273 three-phonon q-points): 4.7 min on 16 vCPUs (Intel Xeon).", "Together these used 62 vCPU-hours."]}}